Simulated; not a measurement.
{"formula": "Zr3Ir2CuGa2Al", "space_group": "Amm2", "property": "electric field gradients and quadrupole couplings", "method": {"name": "r²SCAN", "program": "dft", "known_error": "These runs use's own PAW data, which differ from the ground state's."}, "notes": ["The gradients are for atoms at rest. Vzz is the tensor's principal value of largest size. A coupling is the size of eQVzz/h, for the isotope's tabulated quadrupole moment Q (Stone, IAEA, INDC(NDS)-0833, 2021). A site's number counts its element's sites in the structure's order.", "Spin–orbit coupling is left out, which can move the gradients at and beside Ir. In our tests it moved some heavy elements' by next to nothing, and Bi's in Bi₂Se₃ by over half."], "caution": "Some of these results are doubtful; see the notes after them.", "values": {"sites": {"Zr1": {"Vzz_1e21_V_per_m2": 7.17, "asymmetry": 0.15, "isotope": "91Zr", "quadrupole_coupling_size_MHz": 30.5, "highest_NQR_line_MHz": 9.11}, "Zr2": {"Vzz_1e21_V_per_m2": 8.16, "asymmetry": 0.26, "isotope": "91Zr", "quadrupole_coupling_size_MHz": 34.7, "highest_NQR_line_MHz": 10.3}, "Ir": {"Vzz_1e21_V_per_m2": 40.5, "asymmetry": 0.2, "Vzz_axis": "along a", "isotope": "191Ir", "quadrupole_coupling_size_MHz": 798, "highest_NQR_line_MHz": 402}, "Cu": {"Vzz_1e21_V_per_m2": 3.39, "asymmetry": 0.16, "isotope": "63Cu", "quadrupole_coupling_size_MHz": 18.0, "highest_NQR_line_MHz": 9.05}, "Ga": {"Vzz_1e21_V_per_m2": -5.1, "asymmetry": 0.88, "isotope": "69Ga", "quadrupole_coupling_size_MHz": 21.1, "highest_NQR_line_MHz": 11.8}, "Al": {"Vzz_1e21_V_per_m2": -1.77, "asymmetry": 0.87, "isotope": "27Al", "quadrupole_coupling_size_MHz": 6.26, "highest_NQR_line_MHz": 1.69}}}, "structure": {"cell": {"a": 3.392, "b": 12.525, "c": 7.174}, "sites": [["Zr", "2a", 0, 0, 0], ["Zr", "4d", 0, 0.2004, 0.4054], ["Ir", "4e", 0.5, 0.1642, 0.1084], ["Cu", "2a", 0, 0, 0.6042], ["Ga", "4e", 0.5, 0.1307, 0.7328], ["Al", "2b", 0.5, 0, 0.3451]], "relaxed_in": "r²SCAN", "starting_structure": "a calculated one from the Open Quantum Materials Database"}, "ground_state": {"method": "r²SCAN", "program": "dft", "energy_above_hull_meV_per_atom": 14, "magnetic_order": "none"}, "notes_on_the_results": {"notes": ["By Löwdin's projections in the DFT code, Ir's d orbitals hold 8.02 electrons, and dxy + dx²−y² − (dxz + dyz)/2 − dz² is +0.04, with z along the axis of Vzz. These counts move charge from anions to cations, so they compare only between sites with like neighbours, and to about 0.03 electron. A positive imbalance makes Vzz more positive, but uneven p orbitals, which aren't counted, often outweigh it.", "The gradient at Ir is less sure than the known error says.", "At Zr1, Zr2, Cu, Ga and Al, a coarser mesh of k-points may change the gradient by up to a quarter, or by 0.04 × 10²¹ V/m² where it is small.", "Where the asymmetry is near 1, Vzz's sign and axis say little."]}, "run_times": {"this_property": ["r²SCAN single point with electric field gradients (9 atoms, 2,688 k-points): 91 s on 4 vCPUs (Intel Xeon).", "r²SCAN single point with electric field gradients on a coarser k-mesh as a check (9 atoms, 1,200 k-points): 1.7 min on 4 vCPUs (Intel Xeon).", "r²SCAN single point (9 atoms, 576 k-points): 54 s on 4 vCPUs (AMD EPYC).", "Together these used 17 vCPU-minutes."]}}